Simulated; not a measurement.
{"formula": "NpAsSe", "space_group": "P2_1/m", "property": "plasma frequency and Fermi velocity", "method": {"name": "r²SCAN", "program": "The DFT code and BoltzTraP2 26.3.1", "known_error": "In our tests on 28 metals, its plasma frequencies missed the measured ones by 13% in the median and were mostly too high, most of all in the magnets Fe and FeSn, at 1.7 and 2.6 times the measured."}, "notes": ["BoltzTraP2 interpolated the bands from 7937 irreducible k-points. The sums over the Fermi surface are at 300 K, without spin–orbit coupling. The plasma frequency is Drude's, unscreened. All electrons are taken to have one mean free path λ, which isn't calculated. Correlations that make electrons heavier are left out.", "In reality an actinide's 5f bands are much changed by spin–orbit coupling and by correlation, which are left out, so these figures are only a rough guide wherever those bands reach the Fermi level.", "These are the figures of the magnetic order that is given, and can change much with that order.", "The remaining notes are on the crystal's structure and ground state.", "A partly filled 5f shell has several states in r²SCAN, and a calculation can end in one that is up to 0.1 eV per atom above the lowest, with another gap and another ranking of the magnetic orders. In our tests, r²SCAN's volumes for metals with moments on uranium, plutonium or americium ran from 6% too small to 15% too large. An order of the 5f electrons can distort a crystal far more here than it really does: in our tests it strained a cubic one by 3.5%.", "The ground state's moments on neptunium are the spins alone, without the orbital moments that spin–orbit coupling brings. The real moments on neptunium, and their order, may be quite different, and in many such metals they vanish.", "DFT can miss strong correlation in the 5f bands of neptunium, so the real states at the Fermi level may be quite different.", "r²SCAN can give a metal moments that are too large, or that the real one lacks, and can choose the wrong order."], "caution": "Some of these results are doubtful; see the notes after them.", "values": {"plasma_frequency_eV": 0.73, "rms_fermi_velocity_1e5_m_per_s": 2.78, "resistivity_times_mean_free_path_1e-16_ohm_m2": 292, "lowest_plasma_frequency_eV": 0.35, "highest_plasma_frequency_eV": 1.13, "resistivity_times_mean_free_path_along_best_axis_1e-16_ohm_m2": 131, "resistivity_times_mean_free_path_along_worst_axis_1e-16_ohm_m2": null}, "structure": {"cell": {"a": 4.043, "b": 4.006, "c": 8.764, "beta": 90.87}, "sites": [["Np", "2e", 0.2379, 0.25, 0.2767], ["As", "2e", 0.7039, 0.25, 0.0063], ["Se", "2e", 0.2556, 0.25, 0.6294]], "relaxed_in": "r²SCAN", "starting_structure": "a calculated one from the Materials Project"}, "ground_state": {"method": "r²SCAN", "program": "dft", "energy_above_hull_meV_per_atom": 0, "magnetic_order": "antiferromagnetic"}, "notes_on_the_results": {"notes": ["The plasma frequency is 1.13 eV along b, 0.45 at 10° from the normal to the bc plane and 0.35 at 10° from c, with a root mean square of 0.73. On their own k-mesh, these sums have 0.063 states per eV and atom at the Fermi level.", "The resistivity times λ is 131 × 10⁻¹⁶ Ω m² along b, 606 at 7° from the normal to the bc plane and 1000 at 7° from c, with a harmonic mean of 292. A product of over 999 isn't given as a value, since it is only rough, and the k-mesh's noise can make it far too low.", "In this method it has few carriers, whose number rests on a slight overlap of the bands, so these figures are only rough.", "The remaining notes are on the crystal's structure and ground state.", "The crystal's relaxation began in space group P4/nmm with 6 atoms in the primitive cell, and didn't keep that symmetry.", "Against the structure on which the magnetic orders were first compared, the lowest one's relaxation strains the crystal by up to 1.7% and shifts atoms by up to 0.19 Å.", "The ground state's bands, in r²SCAN, touch or overlap only slightly, and that functional can close a real gap."]}, "run_times": {"this_property": ["r²SCAN single point with band energies, 17 runs (6 atoms, 576 k-points, spin-polarised): from 2.2 min (bands at 320 k-points) to 3.9 min (bands at 1,080 k-points) on 16 vCPUs (AMD EPYC), summing to 52 min.", "BoltzTraP2, band interpolation and Boltzmann transport, 4 runs (6 atoms, 8 bands): from 5 s (152 irreducible k-points) to 50 s (2,916 irreducible k-points) on 4 vCPUs (AMD EPYC), summing to 69 s.", "BoltzTraP2, band interpolation and Boltzmann transport (6 atoms, 8 bands, 7,937 irreducible k-points): 3.1 min on 32 vCPUs (AMD EPYC).", "Together these used 16 vCPU-hours."]}}